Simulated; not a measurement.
{"reaction": "[Hf(OH)₆]²⁻ + H₃PO₄ ⇌ [Hf(HPO₄)(OH)₄(H₂O)]²⁻ + H₂O", "what": "Exchange of hydroxide, oxide or water for H₃PO₄, to give Hf(IV) with 1 × phosphate, at a net charge of −2", "ligand": {"name": "phosphate", "as_a_neutral_molecule": "H₃PO₄", "SMILES_without_its_movable_protons,_and_with_its_donors_numbered": "[O-:1]P([O-:2])([O-:3])=[O:4]"}, "about": "An equilibrium in water at 25 °C and infinite dilution, of the sort that decides what wet etches, cleans and polishes dissolve and keep in solution. A complex here has one central atom, and is given in its lowest form found, with whatever number of bound waters that has. Ions and ligands are crossed to fill series, so many of these species would really precipitate, polymerise or react further, or form too slowly to be seen, and none of that is considered.", "series": ["Exchange of hydroxide, oxide or water for H₃PO₄, to give M(IV) with 1 × phosphate, at a net charge of −2", "Exchange of hydroxide, oxide or water for L, with a charge of 0, to give Hf(IV) with 1 × L, at a net charge of −2", "Exchange of hydroxide, oxide or water for H₃PO₄, to give Hf(IV) with n × phosphate, at a net charge of −2", "Exchange of hydroxide, oxide or water for H₃PO₄, to give Hf(IV) with 1 × phosphate, at a net charge of q"], "method": {"solvent": "There are two models of the water, both inside a continuum. The fuller one gives each solute 12 explicit outer waters, beyond any that are bound to its centre. The other has no outer waters. The continuum has no hydrogen bonds, and hydrates small or highly charged ions too weakly, so without outer waters a reaction that neutralises charge is often too favourable by many powers of ten.", "structures": "The learned potential OrbMol-v2, with a cheap continuum and corrections from DFT, searched the number of bound waters, the donors, the protons' places, the shape and the conformation. The lowest forms were then relaxed in B3LYP-D4 by PySCF, in C-PCM water with SMD's radii, with def2-SVP on H to F, def2-TZVP on heavier atoms (less the main groups' f functions), and diffuse functions on N, chalcogens and halogens. They were ranked by their free energy in ωB97M-V, the main method, less 8 kJ/mol for each bound water, which is our estimate of its gain from outer waters. The lowest was given outer waters, as were any close second and any likely form with one or two more bound waters, which may last only among outer ones. The lowest of those was then taken, by that method and the potential's vibrations, or by DFT's own where those were in doubt. It's used in every method. The model with no outer waters uses the form from which that cluster was begun, which needn't be its own lowest. Except under its clusters, a species is described below as it is with no outer waters.", "outer_waters": "The learned potential searched about 250 arrangements of the outer waters on that form, and B3LYP-D4 relaxed the whole of the likeliest cluster in which the solute keeps its protons and ligands. Its vibrations are from one-sided differences of DFT's forces, less the potential's estimate of their anharmonic error. A solute X has the chemical potential of X(H₂O)₁₂, less that of (H₂O)₁₂ at a twelfth of the liquid's concentration. One minimum so stands for the liquid's many arrangements. Bound waters may come off as it relaxes, which leaves more than 12 outer ones, and those further ones are subtracted at water's own chemical potential. The solute's conformation isn't searched again among the waters, so it may keep an inner hydrogen bond that they would really open. A free ligand, or an ion with only water's ligands, usually has the mean of two or three independent searches. Any CCSD(T) value with outer waters is ωB97M-V's, plus what CCSD(T) changes in the reaction without them, in which each proton is for this counted as H₃O⁺ less H₂O. There is none if a species has another form among the waters.", "free_energies": "All methods share the terms for nuclear motion: a rigid rotor with B3LYP-D4's unscaled harmonic vibrations, from differences of its forces, with Grimme's free-rotor entropy for modes under about 100 cm⁻¹. Small imaginary wavenumbers, which waters' nearly free turns often give, count as real. The terms include the spin's multiplicity and the symmetry number, which for a complex and its clusters is that of its donors on the nearest ideal polyhedron, halved if it's chiral and its ligand isn't. A linear complex has the whole molecule's, if that is larger. Other forms, conformers and orbital degeneracy aren't counted. Solutes are at 1 mol/L, and water is the pure liquid.", "stand_ins": "So it searched again, with a closed-shell element standing in for the centre, for the forms and outer waters of [Hf(OH)₆]²⁻, and for the forms and outer waters of [Hf(HPO₄)(OH)₄(H₂O)]²⁻. DFT relaxed both results with the real element, and the second was taken if it was clearly lower or a new form.", "energies": "Final energies are single points by PySCF, in the def2-TZVPD basis with density fitting, in SMD's continuum of water at 25 °C, with SMD18's radii for Br and I and at least 2 Å for each metal. Elements past Kr have def2's scalar-relativistic core potentials, and there is no other relativity, no spin–orbit coupling and no counterpoise correction. The second continuum is C-PCM, with 1.2 times the van der Waals radii (1.32 Å for H, and at least 2.4 Å for metals) and no surface tensions. The values in a vacuum are on the same structures. There most ions with two or more negative charges don't bind their last electrons, which only the basis holds in. CCSD(T) is a composite estimate of its basis limit in a vacuum, with ωB97M-V's solvation energy added: Hartree–Fock in quadruple zeta, MP2's correlation extrapolated from triple and quadruple zeta (both by PySCF), and Psi4's DLPNO-CCSD(T) less its local MP2 in triple zeta, with its normal cut-offs, but for a tight one on pairs and looser ones on triples. The bases are jun-cc-pV(n+d)Z for H, B to F and Al to Cl, cc-pwCVnZ for the d block, and aug-cc-pwCVnZ less its highest diffuse shell for the heavier p block, with core potentials from Cu on. The d block's outer cores and the heavier p block's d shells are correlated, and other cores are frozen. On 14 small reactions of ours, the local approximation was 0.014 eV (0.6% of their mean size) from canonical CCSD(T) on average, and at most 0.04 eV (3%), and bound every complex a little too weakly.", "water": "With outer waters, a water molecule's chemical potential is the step from (H₂O)₁₂ to (H₂O)₁₃, by the means of about 16 searches of each. Without them, it's that of one molecule in the continuum, at 55.34 mol/L.", "properties": "Charges, spins and Wiberg's bond orders are of ωB97M-V's orbitals in SMD, in intrinsic atomic orbitals that are built on the free atoms' Hartree–Fock orbitals. The frontier levels are that calculation's too, where the lowest empty one is often a diffuse state, and the dipole is about the centre of mass.", "tests": "Of 464 species that were searched again with twice the starts, 13 came out over 14 kJ/mol lower with outer waters, which is 2.5 powers of ten in a constant, and 13 as much higher. The largest fall was 25 kJ/mol. Of 925 searches of outer waters on ions that had several, 1 ended over 25 kJ/mol above their middle one, or the lower of two. Such a stray is left out, but wouldn't be noticed in a complex with a ligand, which nearly always has only one. In 189 reactions with no outer waters, ωB97M-V/def2-QZVPPD was 2.9 kJ/mol from the main method on average (4.2% of their free energies' mean size). In 189 reactions with no outer waters, ωB97M-V by Psi4 was 0.9 kJ/mol from the main method on average (1.3% of their free energies' mean size).", "runs": "The runs below include those on rival forms, whose warnings needn't apply to the forms that are used."}, "doubts": ["Some of these results are doubtful; see the notes after them."], "results": [{"model": "with 12 outer waters", "equation": "[Hf(OH)₆]²⁻ + H₃PO₄ ⇌ [Hf(HPO₄)(OH)₄(H₂O)]²⁻ + H₂O", "known_error": "We found too few measured constants of this sort to check it. As a rough guide, this is the check of our binding constants. Against 553 binding constants that were measured, or follow from measured constants, ωB97M-V's values with 12 outer waters were 2.5 powers of ten off on average (50% of their mean size), with a mean error of +1.8.", "scatter": "Independent searches of one solute's outer waters scatter by about 6 kJ/mol, which here is a standard deviation of about 1.3 in the value.", "log₁₀ K of exchange": {"ωB97M-V": 14.1, "PBE0-D3(BJ)": 12.8, "r²SCAN-D4": 11.3, "CCSD(T)": 14.4}, "agreement": "The 4 methods agree in sign, and span 3.1, or 22% of ωB97M-V's value. They share the structures and the model of the water, whose errors aren't in that spread."}, {"model": "with no outer waters", "equation": "[Hf(OH)₆]²⁻ + H₃PO₄ ⇌ [Hf(HPO₄)(OH)₄(H₂O)]²⁻ + H₂O", "known_error": "We found too few measured constants of this sort to check it. As a rough guide, this is the check of our binding constants. Against 553 binding constants that were measured, or follow from measured constants, ωB97M-V's values with no outer waters were 9.3 powers of ten off on average (185% of their mean size), with a mean error of +9.3.", "log₁₀ K of exchange": {"ωB97M-V": 21.7, "PBE0-D3(BJ)": 23.4, "r²SCAN-D4": 23.0, "LC-ωPBE-D3(BJ)": 22.8, "CCSD(T)": 22.1}, "agreement": "The 5 methods agree in sign, and span 1.7, or 8% of ωB97M-V's value. They share the structures and the model of the water, whose errors aren't in that spread.", "in_another_continuum": {"ωB97M-V in C-PCM": 24.0}}], "free_energy's_parts_kJ_per_mol": {"ωB97M-V energy in a vacuum": -276.6, "ωB97M-V SMD solvation": 125.6, "B3LYP-D4 nuclear motion, with spin and symmetry": 27.0, "total with no outer waters": -124.1, "ωB97M-V change to the model with outer waters": 43.9, "total with 12 outer waters": -80.2}, "species": [{"species": "[Hf(OH)₆]²⁻", "spin": "singlet", "coordination_number": 6, "shape": "octahedral", "bonds_to_the_centre": [{"donor": "OH", "B3LYP-D4_lengths_Å": [2.108, 2.112, 2.114, 2.118, 2.126, 2.126], "ωB97M-V_bond_orders": [0.65, 0.64, 0.63, 0.62, 0.61, 0.61]}], "ωB97M-V_charges_e": {"Hf": 1.63, "OH, on average": -0.6}, "most_positive_proton": {"on": "O", "ωB97M-V_charge_e": 0.374, "B3LYP-D4_bond_length_Å": 0.967}, "ωB97M-V_levels_eV": {"highest filled": -9.742, "lowest empty": 0.902}, "ωB97M-V_dipole_D": 4.45, "ωB97M-V_SMD_solvation_energy_kJ_per_mol": -929.7, "CCSD_T1_diagnostic": 0.016, "B3LYP-D4_zero_point_energy_kJ_per_mol": 187.4, "B3LYP-D4_symmetric_stretch_of_the_bonds_to_the_centre_cm⁻¹": 537, "symmetry_number": 24, "searched": {"relaxations by the learned potential": 528, "constitutions ranked by DFT": 17, "forms that DFT began to relax": 11}, "its_clusters_with_outer_waters": [{"hydrogen_bonds_given_to_the_outer_waters": 6, "hydrogen_bonds_taken_from_them": 11, "ωB97M-V_charge_on_them_e": -0.8, "B3LYP-D4_bonds_to_the_centre_Å": {"OH": [2.093, 2.116, 2.118, 2.132, 2.136, 2.139]}, "ωB97M-V_chemical_potential_less_that_with_no_outer_waters_kJ_per_mol": -43.4}, {"hydrogen_bonds_given_to_the_outer_waters": 4, "hydrogen_bonds_taken_from_them": 11, "ωB97M-V_charge_on_them_e": -0.84, "B3LYP-D4_bonds_to_the_centre_Å": {"OH": [2.063, 2.105, 2.118, 2.138, 2.14, 2.162]}, "ωB97M-V_chemical_potential_less_that_with_no_outer_waters_kJ_per_mol": -56.5}, {"hydrogen_bonds_given_to_the_outer_waters": 4, "hydrogen_bonds_taken_from_them": 11, "ωB97M-V_charge_on_them_e": -0.83, "B3LYP-D4_bonds_to_the_centre_Å": {"OH": [2.102, 2.112, 2.114, 2.127, 2.134, 2.139]}, "ωB97M-V_chemical_potential_less_that_with_no_outer_waters_kJ_per_mol": -53.1}]}, {"species": "H₃PO₄", "spin": "singlet", "the_ligands'_movable_protons_are_on": {"phosphoryl O": 3}, "most_positive_proton": {"on": "O", "ωB97M-V_charge_e": 0.447, "B3LYP-D4_bond_length_Å": 0.974}, "ωB97M-V_most_negative_donor's_charge_e": -1.07, "ωB97M-V_levels_eV": {"highest filled": -11.411, "lowest empty": 0.732}, "ωB97M-V_dipole_D": 5.22, "ωB97M-V_SMD_solvation_energy_kJ_per_mol": -77.8, "CCSD_T1_diagnostic": 0.0125, "B3LYP-D4_zero_point_energy_kJ_per_mol": 125.3, "symmetry_number": 1, "searched": {"relaxations by the learned potential": 176, "constitutions ranked by DFT": 1, "forms that DFT began to relax": 5}, "its_clusters_with_outer_waters": [{"hydrogen_bonds_given_to_the_outer_waters": 3, "hydrogen_bonds_taken_from_them": 3, "ωB97M-V_charge_on_them_e": 0.23, "ωB97M-V_chemical_potential_less_that_with_no_outer_waters_kJ_per_mol": -22.8}, {"hydrogen_bonds_given_to_the_outer_waters": 3, "hydrogen_bonds_taken_from_them": 5, "ωB97M-V_charge_on_them_e": 0.2, "ωB97M-V_chemical_potential_less_that_with_no_outer_waters_kJ_per_mol": -31.6}, {"hydrogen_bonds_given_to_the_outer_waters": 3, "hydrogen_bonds_taken_from_them": 4, "ωB97M-V_charge_on_them_e": 0.23, "ωB97M-V_chemical_potential_less_that_with_no_outer_waters_kJ_per_mol": -32.0}]}, {"species": "[Hf(HPO₄)(OH)₄(H₂O)]²⁻", "spin": "singlet", "coordination_number": 6, "shape": "octahedral", "opposite_each_other": ["H₂O and OH", "OH and OH", "OH and phosphoryl O of HPO₄"], "bonds_to_the_centre": [{"donor": "phosphoryl O of HPO₄", "B3LYP-D4_lengths_Å": [2.139], "ωB97M-V_bond_orders": [0.54]}, {"donor": "OH", "B3LYP-D4_lengths_Å": [2.036, 2.045, 2.066, 2.125], "ωB97M-V_bond_orders": [0.79, 0.76, 0.72, 0.58]}, {"donor": "H₂O", "B3LYP-D4_lengths_Å": [2.353], "ωB97M-V_bond_orders": [0.29]}], "ωB97M-V_charges_e": {"Hf": 1.67, "HPO₄": -1.64, "OH, on average": -0.52, "H₂O": 0.06}, "the_ligands'_movable_protons_are_on": {"phosphoryl O": 1}, "most_positive_proton": {"on": "O", "ωB97M-V_charge_e": 0.418, "B3LYP-D4_bond_length_Å": 0.969}, "ωB97M-V_levels_eV": {"highest filled": -9.691, "lowest empty": 0.824}, "ωB97M-V_dipole_D": 14.38, "ωB97M-V_SMD_solvation_energy_kJ_per_mol": -851.1, "CCSD_T1_diagnostic": 0.0151, "B3LYP-D4_zero_point_energy_kJ_per_mol": 262.7, "symmetry_number": 1, "searched": {"relaxations by the learned potential": 880, "constitutions ranked by DFT": 76, "forms that DFT began to relax": 20}, "other_forms": [{"form": "[Hf(H₂PO₄)(OH)₅]²⁻", "spin": "singlet", "shape": "octahedral", "donors": {"phosphoryl O of H₂PO₄": 1, "OH": 5}, "the_ligands'_movable_protons_are_on": {"phosphoryl O": 2}, "free_energy_above_it_with_no_outer_waters_kJ_per_mol": {"ωB97M-V": 8.9, "PBE0-D3(BJ)": 8.8, "r²SCAN-D4": 7.6, "LC-ωPBE-D3(BJ)": 8.4}}, {"form": "[Hf(HPO₄)(OH)₄]²⁻", "spin": "singlet", "shape": "octahedral", "donors": {"phosphoryl O of HPO₄": 2, "OH": 4}, "the_ligands'_movable_protons_are_on": {"phosphoryl O": 1}, "free_energy_above_it_with_no_outer_waters_kJ_per_mol": {"ωB97M-V": 4.6, "PBE0-D3(BJ)": 8.3, "r²SCAN-D4": 10.7, "LC-ωPBE-D3(BJ)": 4.2}}], "B3LYP-D4_harmonic_wavenumbers_cm⁻¹": "50 73 87 99 129 145 163 168 176 179 202 216 221 236 244 262 266 294 366 393 398 406 418 422 459 498 502 513 516 536 547 565 624 810 873 935 1002 1019 1132 1316 1605 2804 2890 3804 3832 3834 3842 3845", "B3LYP-D4_atoms_Å": "Hf 0.000 0.000 0.000; O -0.905 0.845 1.743; P -0.790 2.245 2.430; O -1.128 3.323 1.398; O 0.785 2.370 2.789; O -1.555 2.330 3.722; O 0.835 -0.254 -1.850; O -1.878 -0.609 -0.610; O 1.704 1.006 0.776; O 0.504 -1.820 0.761; O -0.541 2.135 -0.828; H -0.821 2.705 -0.032; H -2.674 -0.397 -0.105; H 0.928 0.451 -2.504; H 1.366 -1.958 1.178; H 2.371 1.355 0.170; H 1.306 1.923 2.043; H -1.291 2.130 -1.441", "forms_compared_with_outer_waters": {"about": "Each is from its own search, and as DFT left it. Their free energies are by ωB97M-V and the learned potential's vibrations, and are unsure by about 10 kJ/mol. ", "forms": [{"form": "[Hf(HPO₄)(OH)₄(H₂O)]²⁻", "spin": "singlet", "shape": "octahedral", "donors": {"phosphoryl O of HPO₄": 1, "OH": 4, "H₂O": 1}, "the_ligands'_movable_protons_are_on": {"phosphoryl O": 1}, "free_energy_kJ_per_mol": 0}, {"form": "[Hf(H₂PO₄)(OH)₅]²⁻", "spin": "singlet", "shape": "octahedral", "donors": {"phosphoryl O of H₂PO₄": 1, "OH": 5}, "the_ligands'_movable_protons_are_on": {"phosphoryl O": 2}, "free_energy_kJ_per_mol": 13}]}, "its_clusters_with_outer_waters": [{"hydrogen_bonds_given_to_the_outer_waters": 5, "hydrogen_bonds_taken_from_them": 10, "ωB97M-V_charge_on_them_e": -0.51, "B3LYP-D4_bonds_to_the_centre_Å": {"phosphoryl O of HPO₄": [2.119], "OH": [2.047, 2.057, 2.071, 2.13], "H₂O": [2.351]}, "ωB97M-V_chemical_potential_less_that_with_no_outer_waters_kJ_per_mol": -44.9}], "the_first_cluster's_B3LYP-D4_atoms_Å": "Hf 0.000 0.000 0.000; O -0.956 0.744 1.738; P -0.801 2.005 2.614; O -1.118 3.242 1.771; O 0.751 2.042 3.021; O -1.613 1.898 3.891; O 0.996 -0.211 -1.788; O -1.843 -0.373 -0.869; O 1.750 0.775 0.936; O 0.230 -1.861 0.821; O -0.266 2.249 -0.628; H -0.537 2.772 0.172; H -2.649 -0.334 -0.308; H 0.471 -0.425 -2.578; H 1.034 -1.958 1.367; H 2.414 1.138 0.323; H 1.294 1.643 2.267; H -1.037 2.326 -1.243; O 3.168 1.394 -1.628; H 3.955 0.844 -1.749; H 2.402 0.785 -1.800; O -2.645 2.065 -1.993; H -2.461 1.134 -1.725; H -3.128 2.432 -1.222; O 2.657 -1.312 2.409; H 2.344 -1.151 3.311; H 2.397 -0.496 1.903; O -0.686 0.223 5.844; H 0.161 0.594 6.132; H -0.997 0.839 5.135; O -3.355 -0.334 3.446; H -2.714 -1.053 3.235; H -2.792 0.447 3.637; O -1.736 5.618 2.871; H -2.217 6.111 2.190; H -1.466 4.768 2.430; O -5.343 3.627 2.519; H -4.669 3.739 3.241; H -5.774 4.492 2.442; O -3.575 2.928 0.523; H -4.253 3.246 1.165; H -2.708 3.072 0.973; O -4.088 0.171 0.771; H -3.864 -0.017 1.712; H -3.920 1.137 0.676; O -1.404 -1.040 -3.462; H -1.332 -2.004 -3.528; H -1.664 -0.869 -2.521; O -3.379 3.918 4.387; H -2.774 3.146 4.248; H -2.887 4.654 3.959; O -1.648 -2.414 2.735; H -0.976 -2.197 2.035; H -1.125 -2.712 3.494"}], "notes_on_the_results": {"doubts": ["[Hf(OH)₆]²⁻: In a cluster with outer waters: It has an imaginary wavenumber of 114i cm⁻¹, which was counted as real, so it may not be a minimum."]}, "run_times": ["a search by a learned potential (OrbMol-v2, with a cheap continuum), with single points by B3LYP-D4 in C-PCM water in PySCF, 3 runs (3 to 13 atoms): 18 to 132 s each on 8 vCPUs (AMD EPYC).", "relaxation of the likeliest forms by B3LYP-D4 in C-PCM water, in PySCF, 6 runs (13 to 18 atoms): 139 to 649 s each on 8 vCPUs (AMD EPYC, Intel Xeon).", "a search by a learned potential (OrbMol-v2, with a cheap continuum), with single points and forces by B3LYP-D4 in C-PCM water in PySCF (19 atoms): 246 s on 8 vCPUs (AMD EPYC).", "a search by a learned potential (OrbMol-v2, with a cheap continuum and a closed-shell stand-in for the centre), with single points by B3LYP-D4 in C-PCM water in PySCF (13 atoms): 66 s on 8 vCPUs (Intel Xeon).", "a search by a learned potential (OrbMol-v2, with a cheap continuum and a closed-shell stand-in for the centre), with single points and forces by B3LYP-D4 in C-PCM water in PySCF (19 atoms): 197 s on 8 vCPUs (AMD EPYC).", "relaxation of the likeliest forms by B3LYP-D4 in C-PCM water, in PySCF, 2 runs (3 to 8 atoms): 17 to 136 s each on 4 vCPUs (AMD EPYC).", "vibrations by B3LYP-D4 in C-PCM water, in PySCF, 2 runs (3 to 8 atoms): 5 to 113 s each on 4 vCPUs (AMD EPYC).", "def2-TZVPD single points in PySCF, in four functionals in SMD water, and in ωB97M-V also in C-PCM and a vacuum, 13 runs (3 to 18 atoms): 11 to 580 s each on 4 vCPUs (AMD EPYC, Intel Xeon).", "vibrations by B3LYP-D4 in C-PCM water, in PySCF, 4 runs (13 to 18 atoms): 157 to 469 s each on 16 vCPUs (AMD EPYC, Intel Xeon).", "a search for forms with more bound waters by a learned potential (OrbMol-v2, with a cheap continuum), with single points by B3LYP-D4 in C-PCM water in PySCF, 2 runs (19 to 24 atoms): 61 to 143 s each on 8 vCPUs (AMD EPYC).", "a search of outer waters by a learned potential (OrbMol-v2, with a cheap continuum), 8 runs (44 to 54 atoms): 453 to 1,081 s each on 32 vCPUs (AMD EPYC, Intel Xeon).", "relaxation with outer waters by B3LYP-D4 in C-PCM water, in PySCF, 13 runs (44 to 54 atoms): 537 to 1,584 s each on 16 vCPUs (AMD EPYC, Intel Xeon).", "a search of outer waters by a learned potential (OrbMol-v2, with a cheap continuum), with a closed-shell stand-in for the centre, 5 runs (49 to 54 atoms): 694 to 1,824 s each on 32 vCPUs (AMD EPYC, Intel Xeon).", "vibrations with outer waters by B3LYP-D4 in C-PCM water, in PySCF, 12 runs (44 to 54 atoms): 1,106 to 1,868 s each on 32 vCPUs (AMD EPYC, Intel Xeon).", "def2-TZVPD single points in PySCF, in three functionals in SMD water, 6 runs (44 to 49 atoms): 518 to 951 s each on 16 vCPUs (AMD EPYC, Intel Xeon).", "a search by a learned potential (OrbMol-v2, with a cheap continuum), with single points and forces by B3LYP-D4 in C-PCM water in PySCF, 2 runs (21 to 24 atoms): 242 to 455 s each on 16 vCPUs (AMD EPYC).", "a search by a learned potential (OrbMol-v2, with a cheap continuum and a closed-shell stand-in for the centre), with single points and forces by B3LYP-D4 in C-PCM water in PySCF, 2 runs (18 to 24 atoms): 247 to 497 s each on 16 vCPUs (AMD EPYC).", "def2-TZVPD single points in PySCF, in three functionals in SMD water, 2 runs (54 atoms): 865 to 885 s each on 32 vCPUs (AMD EPYC, Intel Xeon)."]}